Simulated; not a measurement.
{"material": "amorphous Ge₃₆P₇Se₅₁S₆", "nominal_atomic_percent": {"Ge": 36.0, "P": 7.0, "S": 6.0, "Se": 51.0}, "how_its_cells_were_made": "A learned potential (a NEP) cooled 6 melts of about 100 atoms (starting temperature 1200 K) at 0.7 K/ps, under 0.3 GPa, and another, PET-MAD, annealed them. VASP, in r²SCAN+rVV10 without spin, then relaxed each glass's atoms and volume at 0 K. The melts were cooled under a load, which was chosen to bring six trial glasses near their measured densities. So fast a quench leaves more disorder than a real glass has, and the composition may really crystallise or unmix.", "cell": "Number 3 of 6. One cell's values scatter about the glass's.", "atoms_in_the_cell": {"Ge": 36, "P": 6, "S": 6, "Se": 50}, "structure": {"method": "A learned potential's quench, last relaxed in r²SCAN+rVV10 by our DFT code.", "cubic_cell_side_angstrom": 14.016, "positions_angstrom": {"Ge": [[4.09, 0.76, 13.28], [6.76, 9.46, 1.04], [11.31, 0.47, 5.32], [11.29, 12.28, 12.0], [7.41, 3.21, 6.58], [9.32, 1.46, 12.02], [13.33, 9.48, 9.95], [7.65, 5.16, 10.32], [4.26, 8.2, 2.44], [13.28, 9.38, 13.7], [7.29, 6.63, 7.47], [12.32, 5.89, 9.07], [6.44, 13.76, 6.36], [1.57, 1.97, 5.77], [12.43, 4.65, 5.32], [4.87, 9.86, 10.82], [12.75, 0.4, 11.82], [11.73, 6.18, 0.84], [6.47, 3.5, 13.09], [6.17, 12.96, 1.71], [12.34, 11.93, 2.65], [2.58, 7.8, 9.1], [4.93, 0.24, 4.4], [10.38, 10.75, 8.74], [7.35, 10.19, 7.36], [12.86, 9.63, 5.95], [1.16, 6.84, 1.09], [4.05, 11.76, 8.1], [4.56, 10.48, 4.93], [13.17, 1.49, 2.87], [8.41, 6.65, 13.43], [0.07, 3.53, 0.13], [0.73, 1.56, 12.8], [1.02, 2.06, 9.32], [12.8, 12.99, 7.92], [13.79, 3.95, 8.26]], "P": [[4.37, 4.49, 5.69], [0.91, 4.2, 6.18], [6.27, 3.29, 10.75], [5.91, 6.05, 5.59], [2.67, 5.53, 6.68], [2.22, 2.66, 11.27]], "S": [[4.55, 9.65, 0.69], [9.36, 13.37, 12.63], [8.26, 1.17, 6.38], [11.14, 9.08, 10.01], [1.3, 8.98, 0.54], [11.05, 12.75, 9.51]], "Se": [[6.6, 7.92, 2.85], [8.04, 8.97, 13.1], [10.43, 12.6, 3.75], [0.09, 10.7, 11.85], [0.0, 0.33, 4.84], [4.55, 2.84, 0.28], [13.03, 13.79, 1.24], [11.36, 2.21, 11.06], [3.51, 7.95, 11.36], [11.75, 3.94, 0.14], [12.15, 6.66, 6.78], [0.17, 13.89, 9.92], [5.79, 13.15, 13.4], [0.72, 3.21, 2.41], [6.36, 7.02, 9.6], [7.72, 1.68, 10.2], [2.96, 11.35, 10.1], [7.53, 11.8, 5.57], [13.97, 11.05, 4.05], [2.91, 12.02, 6.07], [3.23, 1.86, 4.02], [8.66, 8.35, 6.55], [1.21, 5.38, 13.22], [11.55, 10.4, 0.96], [8.13, 10.81, 9.47], [13.28, 6.72, 2.56], [9.61, 5.77, 11.56], [2.92, 5.29, 8.89], [8.76, 4.72, 8.09], [0.08, 10.73, 8.06], [10.76, 11.01, 6.43], [6.19, 5.85, 13.39], [7.48, 4.69, 4.68], [5.69, 13.43, 8.56], [8.48, 2.63, 13.93], [6.71, 0.91, 2.89], [2.84, 8.98, 4.09], [9.46, 6.36, 1.55], [0.23, 7.31, 10.06], [11.99, 2.89, 7.06], [4.21, 12.39, 3.0], [12.13, 7.47, 12.89], [5.09, 9.54, 7.82], [3.28, 6.12, 1.91], [2.01, 0.07, 0.14], [11.05, 2.2, 3.5], [3.83, 1.08, 10.95], [2.53, 1.08, 7.73], [7.92, 11.4, 1.77], [5.17, 2.98, 7.24]]}}, "density": {"method": "The volume that VASP's r²SCAN+rVV10 gave after the learned potential's quench.", "known_error": "It was about 4% under the measured density in 32 chalcogenide glasses and films.", "g_per_cm3": 4.19}, "thermal_conductivity": {"method": "Calculated by the harmonic theory of Allen and Feldman, in r²SCAN+rVV10 without spin, by our plane-wave PAW DFT code. That relaxed the cell's atoms again at its volume, to 0.003 eV/Å, and found its force constants by perturbation theory, at 300 eV and Γ. They were interpolated to 4×4×4 wavevectors, with the long-ranged forces of the Born charges. A mode's diffusivity sums its couplings to the others by the heat flux, and we gave that sum's delta function a Gaussian's standard deviation of 0.47 meV, which is four spacings of the lower half of the modes. The modes have Bose–Einstein statistics, and the structure is frozen at every temperature. Anharmonicity, the long free paths of sound waves, any electrons' heat and a film's interfaces are left out.", "known_error": "It usually reads low, and it failed its check on changes. For about 35 chalcogenide glasses and films at room temperature, it gave a median of about 0.75 of the measured value, and 0.6 to 1.15 for eight in ten. Most bulk selenides read about 0.7, as did Ge₂Sb₂Te₅, the best-measured film, while one laboratory's films and two Te-rich glasses mostly read high. It followed the changes among bulk Ge–Ga–Se glasses, but among like tellurides it did worse than assuming none. Other temperatures are unchecked, and many such glasses soften or crystallise below 600 K.", "at_300_k_w_per_m_k": 0.175, "along_x_y_and_z_at_300_k_w_per_m_k": [0.161, 0.209, 0.155], "by_temperature_w_per_m_k": {"100 K": 0.153, "150 K": 0.165, "200 K": 0.17, "250 K": 0.173, "300 K": 0.175, "400 K": 0.177, "500 K": 0.178, "600 K": 0.178}}, "dielectric_response": {"method": "Perturbation theory in r²SCAN+rVV10 by our DFT code, on one shifted k-point, with the ions' part from the harmonic modes at Γ. One soft mode can dominate that part in a cell.", "known_error": "These weren't checked against measurements, and defect levels in a quenched cell's gap can inflate them. In 99 chalcogenide cells the electronic constant was a median 6% above that of a method in VASP, and the static one 9%.", "electronic_dielectric_constant": 7.63, "static_dielectric_constant": 11.4, "mean_born_charges_e": {"Ge": 2.23, "P": -0.04, "S": -1.74, "Se": -1.39}}, "run_times": ["r²SCAN+rVV10 relaxation, perturbation theory with a field and Allen–Feldman sums in our DFT code (98 atoms): 863 s on 16 vCPUs (AMD EPYC)."]}